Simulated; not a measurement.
{"formula": "ScOF", "space_group": "Pnma", "property": "spin–orbit splittings at the band edges", "method": {"name": "r²SCAN with spin–orbit coupling", "program": "dft", "known_error": "In our tests on 11 semiconductors with no atom heavier than tellurium, r²SCAN's split-off energies were typically 5% under the measured ones (in Carrier and Wei, arXiv:cond-mat/0403409), while its gaps are usually too narrow, and its spin splittings have had only one test against measurement (Sakano et al., arXiv:1205.3005)."}, "notes": ["The bands, and so the gap, were made self-consistent with spin–orbit coupling, with no atom moved.", "The crystal has an inversion, which with time reversal keeps every level twofold, so no band's spins are split.", "Coordinates of k are in the reciprocal axes of the conventional cell.", "The remaining notes are on the crystal's structure and ground state.", "The gap in r²SCAN is typically 20 to 30% too narrow, by our tests."], "caution": "The crystal's structure or ground state is in some doubt; see the notes after the results.", "structure": {"cell": {"a": 7.25, "b": 3.412, "c": 5.394}, "sites": [["Sc", "4c", 0.1608, 0.25, 0.1336], ["O", "4c", 0.3718, 0.25, 0.4033], ["F", "4c", 0.3889, 0.25, 0.8814]], "relaxed_in": "r²SCAN", "starting_structure": "a calculated one from the Open Quantum Materials Database"}, "values": {"r²SCAN_gap_without_the_coupling_eV": 5.5, "r²SCAN_gap_with_the_coupling_eV": 5.5, "valence_top_at": "Γ", "conduction_bottom_at": "near k = (0, 0.31, 0)", "valence_spin_splitting_meV": 0, "valence_spin_splitting_coefficient_α_eV_Å": 0, "conduction_spin_splitting_meV": 0, "conduction_spin_splitting_coefficient_α_eV_Å": 0}, "ground_state": {"method": "r²SCAN", "program": "dft", "energy_above_hull_meV_per_atom": 38, "magnetic_order": "none"}, "notes_on_the_results": {"notes": ["Without the coupling, neither edge is a threefold level that lies clear of the other bands, so no split-off energy is given.", "The remaining notes are on the crystal's structure and ground state.", "The crystal lies 38 meV per atom above another structure of this formula, one from the Materials Project in space group P2_1/c."]}, "run_times": {"this_property": ["r²SCAN+SOC single point with band energies (12 atoms, 80 k-points, with a search for the band edges over many further k-points): 9 s on 16 vCPUs (Intel Xeon)."]}}